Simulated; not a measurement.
{"formula": "C15H13FO2", "space_group": "P-1", "property": "relaxed structure and formation energy", "method": {"name": "r²SCAN+rVV10", "program": "dft", "known_error": "On molecular and organic crystals with hydrogen in our tests, none with a Hubbard U, it put 14 formation energies 0.1 eV per atom below their measured enthalpies, and made volumes 5% too small, on average. Its competing phases and elements may have used any of our builds. Put on one zero, their energies agreed within 0.13 meV per atom in nine of ten, but about one magnetic run in fifty ended in another state."}, "notes": ["The hull is built from a list of measured and predicted phases of these elements, in the same method. Most of those were relaxed by a learned potential and then loosely by DFT, which in a few left the potential's cell as it was.", "The formation energy leaves out zero-point energy, which matters with so much hydrogen.", "The cohesive energy is relative to free atoms, and not to free molecules.", "An organic compound can lie far above the hull and still keep, since its bonds change only over high barriers.", "The groups are judged by their atoms' distances, and leave out bonds to metals.", "A label such as C1 counts that element's sites, in the structure's order.", "The formation energy is relative to graphite, H₂ molecules, O₂ molecules and F₂ molecules.", "Our list of phases has no other structure of this formula, so none was compared.", "In a crystal of molecules, the gap in r²SCAN+rVV10 was typically 35 to 45% narrower than by G₀W₀ in our tests."], "values": {"formation_energy_eV_per_atom": -0.202, "energy_above_hull_meV_per_atom": 204, "cohesive_energy_eV_per_atom": 5.12, "band_gap_eV": 3.3, "gap_is_direct": false, "least_direct_gap_eV": 3.32, "density_g_per_cm3": 1.47, "volume_Å3_per_atom": 8.88, "magnetic_order": "none", "covalent_groups_of_non_metals_per_formula_unit": {"C15H13FO2": 1}, "dimensions_of_bonding": 0, "is_polar": false, "nearest_neighbours_Å": {"H–O": 0.98, "C–H": 1.08, "C–O": 1.22, "C–C": 1.39, "C–F": 1.41}, "neighbours": {"C1, C2, C3, C7, C8, C9, C10, C11, C14 and C15": "1 H at 1.08 to 1.09 Å and 2 C at 1.39 to 1.40 Å (C–C–C 120 to 121°)", "C4 and C13": "3 C at 1.39 to 1.50 Å", "C5": "1 H at 1.09 Å, 1 O at 1.39 Å and 2 C at 1.53 Å", "C6": "1 O at 1.22 Å and 2 C at 1.48 and 1.53 Å", "C12": "1 H at 1.09 Å, 1 F at 1.41 Å and 2 C at 1.50 and 1.53 Å", "H1, H2, H3, H4, H5, H6, H7, H8, H9, H10, H12 and H13": "1 C at 1.08 to 1.09 Å", "H11": "1 O at 0.98 Å, facing 1 O at 1.79 Å (O–H···O 159°)", "O1": "1 H at 0.98 Å and 1 C at 1.39 Å", "O2": "1 C at 1.22 Å", "F": "1 C at 1.41 Å"}, "lowest_mixture_of_other_formulas": [{"formula": "C", "share_of_atoms": 0.419}, {"formula": "CH4", "space_group": "I-43m", "share_of_atoms": 0.323, "formation_energy_eV_per_atom": -0.258, "structure_is_from": "the Materials Project"}, {"formula": "(H3O)F", "space_group": "Pnma", "share_of_atoms": 0.161, "formation_energy_eV_per_atom": -1.363, "structure_is_from": "the Materials Project"}, {"formula": "H2O", "space_group": "R-3", "share_of_atoms": 0.097, "formation_energy_eV_per_atom": -1.067, "structure_is_from": "the Materials Project"}], "energy_above_that_mixture_meV_per_atom": 204}, "structure": {"cell": {"a": 5.566, "b": 9.446, "c": 10.866, "alpha": 91.41, "beta": 105.07, "gamma": 93.07}, "sites": [["C", "2i", 0.0166, 0.3196, 0.3157], ["C", "2i", 0.059, 0.4526, 0.2707], ["C", "2i", 0.0796, 0.4349, 0.7093], ["C", "2i", 0.164, 0.7006, 0.6168], ["C", "2i", 0.2022, 0.9749, 0.6434], ["C", "2i", 0.2249, 0.8393, 0.5682], ["C", "2i", 0.2289, 0.1132, 0.9266], ["C", "2i", 0.2604, 0.4546, 0.6426], ["C", "2i", 0.2486, 0.2269, 0.013], ["C", "2i", 0.3006, 0.5864, 0.5958], ["C", "2i", 0.3764, 0.6845, 0.0373], ["C", "2i", 0.3917, 0.9707, 0.774], ["C", "2i", 0.4075, 0.0999, 0.8587], ["C", "2i", 0.3979, 0.7968, 0.1253], ["C", "2i", 0.4489, 0.327, 0.033], ["H", "2i", 0.0468, 0.331, 0.7441], ["H", "2i", 0.0157, 0.9757, 0.6591], ["H", "2i", 0.1292, 0.2333, 0.3017], ["H", "2i", 0.0764, 0.0328, 0.9135], ["H", "2i", 0.1116, 0.2348, 0.0674], ["H", "2i", 0.2036, 0.4692, 0.2213], ["H", "2i", 0.2206, 0.6062, 0.022], ["H", "2i", 0.2614, 0.8067, 0.1796], ["H", "2i", 0.3662, 0.3658, 0.627], ["H", "2i", 0.3502, 0.8763, 0.8228], ["H", "2i", 0.3971, 0.0931, 0.5561], ["H", "2i", 0.4399, 0.6044, 0.5435], ["H", "2i", 0.4726, 0.4127, 0.104], ["O", "2i", 0.2398, 0.0971, 0.5797], ["O", "2i", 0.3165, 0.8466, 0.4778], ["F", "2i", 0.3742, 0.0463, 0.2503]], "relaxed_in": "r²SCAN+rVV10", "before_relaxation": {"source": "a measured one from the Crystallography Open Database", "space_group": "P-1", "cell": {"a": 5.75, "b": 9.651, "c": 11.194, "alpha": 91.43, "beta": 104.83, "gamma": 92.54}, "sites": [["C", "2i", 0.0063, 0.313, 0.3166], ["C", "2i", 0.0547, 0.4415, 0.2749], ["C", "2i", 0.0738, 0.4467, 0.7059], ["C", "2i", 0.1695, 0.7035, 0.6189], ["C", "2i", 0.2122, 0.9729, 0.6441], ["C", "2i", 0.2325, 0.8392, 0.5719], ["C", "2i", 0.2359, 0.1096, 0.9183], ["C", "2i", 0.2469, 0.4621, 0.6425], ["C", "2i", 0.2519, 0.2207, 0.001], ["C", "2i", 0.2946, 0.5891, 0.599], ["C", "2i", 0.394, 0.6927, 0.0484], ["C", "2i", 0.3943, 0.9703, 0.7698], ["C", "2i", 0.4066, 0.0969, 0.8521], ["C", "2i", 0.4095, 0.8021, 0.1321], ["C", "2i", 0.4396, 0.3178, 0.0187], ["H", "2i", 0.049, 0.361, 0.738], ["H", "2i", 0.058, 0.976, 0.66], ["H", "2i", 0.092, 0.236, 0.306], ["H", "2i", 0.112, 0.038, 0.907], ["H", "2i", 0.13, 0.223, 0.045], ["H", "2i", 0.185, 0.454, 0.231], ["H", "2i", 0.254, 0.627, 0.037], ["H", "2i", 0.3, 0.813, 0.179], ["H", "2i", 0.335, 0.389, 0.632], ["H", "2i", 0.361, 0.882, 0.813], ["H", "2i", 0.391, 0.089, 0.562], ["H", "2i", 0.424, 0.602, 0.556], ["H", "2i", 0.45, 0.395, 0.081], ["O", "2i", 0.2462, 0.0924, 0.5806], ["O", "2i", 0.3197, 0.8446, 0.4841], ["F", "2i", 0.3785, 0.0461, 0.2539]]}}, "measured": ["Measured at 296 K: a = 5.750 Å, b = 9.651 Å, c = 11.194 Å, α = 91.43°, β = 104.83° and γ = 92.54° (Stomberg et al., Acta Crystallographica C, 1994; COD 2009862). The relaxed volume is 8.2% smaller. In the measured cell, the relaxed fractional coordinates put every atom but H within 0.18 Å of its measured place, and every H within 0.32 Å. A measured place of H is often rough, above all where it was found with X-rays, which hardly see H and put it too near the atom that it is bonded to."], "notes_on_the_results": {"notes": ["DFT reaches this structure both by itself and after a learned potential has taken the relaxation's first steps. No distortion of lower symmetry was looked for, except any that an order of spins or orbitals brings, so the crystal may be unstable against one.", "Its volume ends 8% smaller than in the measured structure from which it began. The calculation leaves out thermal and zero-point expansion.", "The strongest bonds, judged by their lengths, form separate C₁₅H₁₃O₂F groups, and the shortest contact between those is H–O at 1.79 Å. Between atoms other than H it is O–O at 2.73 Å.", "No moments survive from a start with parallel spins.", "The band gap is indirect, from a point near k = (0.18, −0.06, 0.22) to the zone-boundary point k = (−0.5, 0.5, 0.5). The least direct gap lies at the zone-boundary point k = (0.5, 0, 0). Here k is in the reciprocal axes of the conventional cell."]}, "run_times": {"relaxation_and_ground_state": ["The learned potential PET-MAD, first guess at the structure, which DFT may not use (62 atoms): 44 s on 4 vCPUs (AMD EPYC).", "r²SCAN+rVV10 single point, 2 runs (62 atoms, 16 k-points, spin-polarised): 14 to 16 s each on 16 vCPUs (AMD EPYC).", "r²SCAN+rVV10 relaxation, 4 runs (62 atoms): from 13 s (20 k-points, 2 steps) to 36 s (16 k-points, 15 steps) on 16 vCPUs (AMD EPYC), summing to 99 s.", "r²SCAN+rVV10 single point with band energies, 2 runs (62 atoms, 20 k-points): 19 s (bands at 60 k-points) and 36 s (bands at 104 k-points) on 16 vCPUs (AMD EPYC).", "Together these used 52 vCPU-minutes."]}}